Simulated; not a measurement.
{"material": "amorphous Si₉₂Al₈ oxynitride with 90% N", "family": "silicate glasses and oxynitrides", "design": {"base": "Si", "second": "Al", "second_percent": 8, "third": null, "third_percent": 0, "fourth": null, "fourth_percent": 0, "nitrogen": 90}, "nominal_atomic_percent": {"Al": 3.4, "N": 51.73, "O": 5.75, "Si": 39.12}, "method": "One cell of this glass, which learned potentials quenched from the melt and DFT then relaxed. One cell's values scatter about the glass's. Springs kept the hot anions from pairing. So fast a quench leaves more disorder than a real glass has, and the composition may really crystallise or unmix. VASP then calculated the cells in r²SCAN+rVV10 at one k-point, without spin. A cell counts as relaxed if no force is over 0.15 eV/Å. A learned potential proposes how the ions follow a strain or a field, and directions in which it slides are pinned. That can leave one cell's modulus a fifth too high. The moduli are Voigt's averages, an upper bound. Neighbours are counted within 1.32 times the cation's usual distance to its three nearest anions, and their means are over the cations. The mean bond length averages each kind of bond's median. The formation energy is from the elements' crystals and molecules, whose runs had their own cutoff and k-meshes, with no correction. The electrons' responses are plain r²SCAN's. The spectrum is of independent electrons on a finer mesh, with the empty bands raised by HSE06's shift. Tauc's line is fitted where α is 30,000 to 200,000 per cm, and no gap is given where it ends well below the cells' lowest transitions. The index is at 633 nm, from ε∞ in a finite field, with that spectrum's dispersion.", "check_against_measurements": {"summary": "Against measurements on dense films and bulk glasses of oxides and oxynitrides, this method's mean error, and its root-mean-square error in a change, were: density 1% low and 5% (45 cases); Young's modulus 18% low and 21% (29 cases); index 1% high and 3% (34 cases); dielectric constant κ 3% low and 37% (76 cases); Tauc gap 13% low and 23% (31 cases, and 1 with no value). Over amorphous materials of all sorts, they were 1% high and 2% for 50 bond lengths, and 1% high and 13% for 53 coordination numbers. No formation energy or thermal conductivity was compared.", "properties": {"density": {"bar": "met", "least_change_taken_as_resolved": "12%"}, "Young's modulus": {"bar": "missed, with an error in a change of 21% (23% among films), against a bar of 11% and 64% for predicting no change", "least_change_taken_as_resolved": "26%"}, "refractive index": {"bar": "missed, with an error in a change of 4.1% among films, against a bar of 3.5% and 19% for predicting no change", "least_change_taken_as_resolved": "7%"}, "dielectric constant κ": {"bar": "missed, with an error in a change of 37% (45% among films), against a bar of 15% and 90% for predicting no change", "least_change_taken_as_resolved": "45%"}, "Tauc gap": {"bar": "missed, with an error in a change of 23%, against a bar of 9% and 39% for predicting no change", "least_change_taken_as_resolved": "26%"}, "mean bond length": {"bar": "missed, with an error in a change of 2.7% among films, against a bar of 2% and 22% for predicting no change", "least_change_taken_as_resolved": "4%"}, "mean coordination number": {"bar": "missed, with an error in a change of 13% (15% among films), against a bar of 10% and 69% for predicting no change", "least_change_taken_as_resolved": "17%"}}}, "atoms_in_the_cell": {"Al": 3, "N": 51, "O": 6, "Si": 39}, "density_g_per_cm3": 3.078, "youngs_modulus_gpa": 255.441, "mean_coordination": 4.071, "mean_bond_length_angstrom": 1.75, "formation_energy_ev_per_atom": -1.253, "static_dielectric_constant": 8.613, "refractive_index": 2.022, "tauc_gap_ev": 4.653, "bulk_modulus_gpa": 163.594, "shear_modulus_gpa": 103.02, "electronic_dielectric_constant": 3.976, "hse06_gap_between_levels_at_gamma_ev": 4.46, "failures": [], "structure_from_the_learned_potential": {"cubic_cell_side_angstrom": 10.265, "positions_angstrom": {"Al": [[2.373, 8.121, 10.232], [1.672, 4.584, 3.213], [4.82, 9.572, 0.424]], "N": [[5.738, 9.139, 3.94], [4.686, 0.716, 7.509], [7.965, 2.716, 1.201], [4.041, 7.158, 3.957], [3.505, 9.235, 9.035], [2.889, 9.264, 4.065], [6.929, 6.588, 0.073], [4.218, 2.916, 6.65], [10.059, 1.905, 9.734], [1.018, 1.249, 4.581], [1.336, 0.114, 7.063], [4.239, 3.481, 9.33], [8.746, 9.793, 0.472], [5.293, 2.369, 2.32], [0.321, 8.909, 4.768], [4.105, 5.822, 10.033], [7.879, 7.18, 7.57], [6.504, 6.479, 4.798], [0.272, 0.329, 2.23], [6.588, 1.29, 5.647], [0.596, 5.604, 7.12], [9.059, 1.637, 6.089], [7.646, 9.051, 5.537], [4.73, 4.396, 4.368], [4.601, 7.929, 1.337], [4.101, 10.198, 1.972], [7.355, 2.444, 8.325], [7.975, 3.989, 3.841], [3.498, 5.371, 7.162], [1.556, 4.32, 9.749], [6.28, 0.522, 0.313], [7.684, 0.485, 2.933], [3.132, 4.275, 1.971], [2.486, 1.67, 9.007], [1.301, 6.84, 0.931], [1.207, 9.614, 9.92], [2.233, 7.76, 6.331], [9.102, 6.475, 5.251], [8.409, 4.363, 9.277], [6.081, 5.378, 8.094], [9.09, 5.404, 1.566], [9.286, 8.04, 2.633], [0.975, 2.873, 7.225], [9.962, 8.232, 7.241], [4.855, 8.377, 6.375], [2.169, 4.397, 5.025], [7.821, 4.292, 6.32], [6.058, 8.642, 8.959], [5.61, 5.421, 2.249], [0.261, 3.375, 2.584], [8.007, 10.171, 8.053]], "O": [[2.464, 1.851, 2.566], [0.636, 6.286, 3.383], [9.652, 6.471, 9.52], [4.172, 1.309, 4.509], [10.069, 3.785, 5.116], [1.917, 6.917, 8.841]], "Si": [[3.94, 2.19, 8.23], [8.873, 3.836, 2.337], [1.151, 2.773, 8.958], [7.316, 4.16, 7.935], [4.723, 3.973, 2.653], [6.733, 1.544, 1.68], [3.983, 1.312, 2.862], [0.02, 0.317, 0.291], [0.562, 1.466, 6.249], [0.918, 4.207, 6.166], [3.484, 8.121, 5.241], [3.191, 4.36, 0.264], [4.306, 8.754, 2.927], [0.924, 5.941, 9.789], [7.784, 5.394, 4.961], [4.797, 9.288, 7.866], [4.905, 1.516, 5.939], [5.203, 5.959, 3.854], [7.346, 9.859, 9.643], [8.388, 5.703, 0.048], [8.454, 2.724, 9.762], [6.636, 6.969, 8.676], [6.953, 0.008, 4.44], [8.349, 8.797, 7.091], [9.456, 6.625, 6.952], [3.698, 4.271, 5.738], [5.319, 6.438, 0.9], [0.948, 8.87, 6.379], [4.517, 5.007, 8.552], [7.685, 1.287, 7.082], [6.205, 8.111, 5.242], [8.901, 9.715, 2.208], [9.894, 7.487, 4.171], [8.603, 3.131, 5.288], [2.147, 6.389, 7.287], [1.367, 9.945, 3.907], [10.203, 6.714, 1.907], [2.129, 0.039, 8.683], [0.885, 1.879, 2.974]]}}, "structure_relaxed_by_dft": {"cubic_cell_side_angstrom": 10.234, "positions_angstrom": {"Al": [[2.462, 8.052, 0.025], [1.665, 4.591, 3.207], [4.802, 9.561, 0.386]], "N": [[5.729, 9.11, 3.903], [4.675, 0.713, 7.472], [7.939, 2.723, 1.198], [4.032, 7.143, 3.924], [3.511, 9.202, 9.008], [2.855, 9.225, 4.004], [6.888, 6.574, 0.079], [4.197, 2.907, 6.629], [10.027, 1.881, 9.714], [1.014, 1.246, 4.566], [1.344, 0.112, 7.051], [4.23, 3.456, 9.307], [8.727, 9.745, 0.469], [5.282, 2.374, 2.307], [0.314, 8.884, 4.754], [4.08, 5.796, 9.996], [7.85, 7.162, 7.547], [6.484, 6.46, 4.787], [0.27, 0.318, 2.243], [6.568, 1.292, 5.622], [0.591, 5.581, 7.124], [9.029, 1.615, 6.063], [7.62, 9.031, 5.512], [4.726, 4.381, 4.358], [4.489, 7.906, 1.278], [4.106, 10.179, 1.947], [7.333, 2.434, 8.304], [7.952, 3.964, 3.833], [3.49, 5.355, 7.14], [1.544, 4.303, 9.718], [6.269, 0.528, 0.306], [7.665, 0.498, 2.916], [3.119, 4.261, 1.97], [2.479, 1.651, 8.997], [1.319, 6.805, 0.942], [1.241, 9.554, 9.941], [2.223, 7.727, 6.297], [9.073, 6.442, 5.236], [8.383, 4.359, 9.257], [6.062, 5.358, 8.074], [9.057, 5.392, 1.569], [9.258, 8.012, 2.627], [0.973, 2.862, 7.212], [9.933, 8.202, 7.217], [4.83, 8.357, 6.34], [2.163, 4.401, 5.013], [7.784, 4.264, 6.301], [6.04, 8.618, 8.925], [5.583, 5.419, 2.237], [0.262, 3.378, 2.57], [7.979, 10.137, 8.027]], "O": [[2.453, 1.844, 2.541], [0.644, 6.261, 3.382], [9.615, 6.485, 9.516], [4.155, 1.3, 4.484], [10.045, 3.76, 5.11], [1.925, 6.912, 8.82]], "Si": [[3.922, 2.17, 8.208], [8.84, 3.826, 2.328], [1.145, 2.753, 8.94], [7.295, 4.146, 7.918], [4.707, 3.968, 2.645], [6.716, 1.548, 1.677], [3.972, 1.319, 2.835], [0.038, 0.295, 0.297], [0.564, 1.461, 6.23], [0.921, 4.194, 6.157], [3.458, 8.102, 5.201], [3.17, 4.335, 0.266], [4.282, 8.735, 2.894], [0.921, 5.934, 9.758], [7.753, 5.366, 4.947], [4.783, 9.257, 7.83], [4.889, 1.518, 5.911], [5.188, 5.944, 3.841], [7.333, 9.826, 9.614], [8.354, 5.696, 0.06], [8.431, 2.715, 9.737], [6.609, 6.949, 8.644], [6.932, 0.018, 4.418], [8.327, 8.773, 7.065], [9.426, 6.597, 6.933], [3.688, 4.266, 5.723], [5.281, 6.425, 0.886], [0.947, 8.845, 6.36], [4.502, 4.979, 8.523], [7.656, 1.282, 7.058], [6.184, 8.089, 5.22], [8.868, 9.676, 2.203], [9.854, 7.462, 4.167], [8.577, 3.11, 5.272], [2.141, 6.374, 7.273], [1.331, 9.913, 3.865], [10.181, 6.692, 1.901], [2.122, 0.017, 8.679], [0.883, 1.891, 2.969]]}}, "run_times": ["melt and quench on the learned potential PET-MAD-S 1.6 (with VASP's single points, to correct its pressure), 6 runs (99 to 101 atoms): 4,069 to 7,776 s each on 4 vCPUs (AMD EPYC, Intel Xeon).", "r²SCAN+rVV10 relaxation in VASP, 6 runs (99 to 101 atoms): 226 to 333 s each on 16 vCPUs (AMD EPYC, Intel Xeon).", "r²SCAN response to a field in VASP, 4 runs (99 to 101 atoms): 756 to 1,053 s each on 16 vCPUs (AMD EPYC, Intel Xeon).", "r²SCAN+rVV10 force constants in VASP, 4 runs (99 to 101 atoms): 404 to 623 s each on 16 vCPUs (AMD EPYC, Intel Xeon).", "r²SCAN+rVV10 elastic constants in VASP, 6 runs (99 to 101 atoms): 614 to 1,140 s each on 16 vCPUs (AMD EPYC).", "HSE06 levels in VASP, 4 runs (99 to 101 atoms): 87 to 235 s each on 16 vCPUs (AMD EPYC).", "r²SCAN optical spectrum in VASP, 4 runs (99 to 101 atoms): 284 to 1,011 s each on 16 vCPUs (AMD EPYC)."]}